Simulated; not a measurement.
{"property": "core-level binding energies and their shifts (XPS)", "surface": "amorphous SiO₂ with 4.1 OH per nm²", "species": "BH3 (borane), adsorbed whole. Its B is bonded to 1 O of the surface.", "structure_from": "r²SCAN+rVV10 in our DFT code relaxed it, after a search with a learned potential. It's the lowest structure found in which the adsorbate stays whole, but the search also met a lower product of a reaction. In that functional it lies at -1.03 eV from the clean slab and the free adsorbate.", "series": ["Core levels after adsorption of compounds of B on amorphous SiO₂ with 4.1 OH per nm², changing the ligands", "Core levels after adsorption of the compounds MH3 on amorphous SiO₂ with 4.1 OH per nm², changing the central atom M", "Core levels after adsorption of BH3 on hydroxylated amorphous oxides, changing the oxide", "Core levels after adsorption of BH3 on hydroxylated SiO₂, changing its form and face", "Core levels after adsorption of BH3 on the metals, nitrides and oxides that meet in selective deposition, changing the surface"], "slab": "The slab was cut from a glass that the learned potential PET-MAD-S 1.6 quenched from the melt, and that r²SCAN+rVV10 relaxed to zero stress. Its lower part is held, and the cut bonds there are capped with H or OH. That potential chose which silanols to condense, and annealed the top, and r²SCAN+rVV10 then chose among several forms. Here its cell has 60 O, 29 Si, 15 H and B in all, on 1.45 nm², which makes 0.69 of the added species per nm². This is one patch of 1.5 nm² of one glass, whose sites differ from each other and from other patches'. It has strained small rings, and hollows about 5 Å deep. The clean face is metastable, as a rearranged form of a slab of 101 atoms lies about 1.6 eV lower in r²SCAN+rVV10.", "definition": "A binding energy is the energy that takes one electron out of that atom's core shell, with the other electrons relaxed and the nuclei held, as in the main line of an X-ray photoelectron spectrum (XPS). It counts from the clean face's vacuum level, with the substrate's own lines held where they are on the clean face, as spectra are aligned in practice. A measured spectrum counts from the sample's Fermi level, and so lies several eV lower, so it's the distances between the lines here, the substrate's included, that compare with one. A shift is this line less the other, so that a positive one is a higher binding energy. Its initial-state part is the change in the depth of the shell's Kohn–Sham level without a hole, and its final-state part is the rest, which is negative where the hole is better screened. Satellites, multiplets and vibrations are left out.", "method": "Plane-wave PAW DFT in VASP 6.6.1, in r²SCAN, HSE06 and PBEsol, all on that one structure, with a cutoff of 450 eV, real-space projectors, Gaussian smearing of 0.05 eV, the Γ point, and the Coulomb kernel cut off across the vacuum. The PAW files are O, Si_GW, H and B. Each energy is the difference of two self-consistent total energies, with and without the hole (ΔSCF). The hole is spherical and has no spin, and the rest of the core is frozen. The runs have no spin. The electron leaves the slab. Our own classical correction turns the thin slab, with a hole in every cell, into a thick solid with one hole. It treats the hole as a charge in a layered dielectric (after Komsa and Pasquarello, Phys. Rev. Lett. 110, 095505, 2013), whose permittivity is the slab's own answer to a field in r²SCAN. With a hole the bands' fillings are held, with few or no empty bands, so VASP's warnings of too few bands and of their order are expected. The energy is minimised until a step gains under 3 meV, or for at most 16 steps (twice, if those still gain over 30), in PBEsol from the ground state's orbitals, and then in each other functional from the last one's. That aims at the state which grows out of the ground state, though where the hole pulls an empty level down, electrons can drift into it. Charges are Bader's, from critic2, and count the hole's own. They're only a rough guide to a shift, since a hole makes its atom's basin swell, and the border between two atoms of one element moves easily. So a species' gain of Bader electrons overstates what the hole draws from the slab, most of all where its atom is bonded to the surface. A bond here is a distance within about 0.4 Å of the sum of two covalent radii.", "scale": "The calculation gives only differences, so each functional is made to match one measured line of each element, which no shift depends on: B 1s at 199.98 eV in BCl3 gas (as given by Beach, 1985); O 1s at 539.9 eV in H2O gas (as given by Ozaki et al., 2016); Si 2p3/2 at 107.1 eV in SiH4 gas (our estimate from the 107.3 eV that Ozaki et al., 2016 give for Si 2p, which we take for the doublet's centre).", "known_errors": "Our lab check was on OH, water and small molecules on oxides, half of them on TiO₂. r²SCAN missed 14 measured shifts between two lines of one element in one sample by 0.30 eV on average, or 11% of their mean size (HSE06 by 0.31 eV and PBEsol by 0.29 eV), and by 1.1 at most, and had the right sign in 14 of the 14 of 0.2 eV or more. It missed 4 distances between lines of unlike elements by 0.34 eV on average, or 0.16% (HSE06 by 0.26 eV and PBEsol by 0.53 eV), and by 0.5 at most. That met our own marks. It had no case like this one, with such a species on this sort of substrate, so these values' errors may be larger. On the molecules by which we chose the PAW files, r²SCAN's shifts differed on average from those of all-electron PySCF, whose whole core relaxes, by 0.10 eV for B (3%; 5 molecules; 0.12 eV in the final-state part alone), 0.03 eV for O (2%; 8 molecules; 0.05 eV in the final-state part alone) and 0.18 eV for Si (7%; 6 molecules; 0.11 eV in the final-state part alone). In tests on a few insulators and semiconductors, a line moved by 0.03 eV on average and 0.16 at most with the holes twice as far apart, at the same coverage (21 holes, in PBEsol); by 0.03 eV on average and 0.10 at most with a thicker slab (9 holes, in PBEsol); by 0.01 eV on average and 0.08 at most with a finer k-mesh (15 holes, in PBEsol); by 0.03 eV on average and 0.13 at most with a cutoff of 600 eV and exact projectors (9 holes, in r²SCAN). Between our thin slabs of one compound, the distance of the substrate's own lines from each other varies by up to about 0.4 eV (0.7 in SrTiO₃). No shift of a surface species from a free molecule was checked against measurements, and such a one also has the error of the face's vacuum level. The lines are for this coverage, and include the field of the species in the other cells. In three PBEsol tests outside metals, a quarter of the coverage moved a line by 0.14 to 0.37 eV, or 14 to 27% of the species' change to the vacuum level. A line also depends on its structure: bonds 0.02 Å shorter moved one molecule's Hf 4f by 0.22 eV.", "substrate": {"about": "Its own lines are of a hole on one atom near the clean slab's middle, which is only 5 Å under its outermost atoms, moved by their initial-state shifts to the mean of that element's atoms there.", "binding_energy_eV": {"Si 2p3/2": {"r²SCAN": 108.86, "HSE06": 108.91, "PBEsol": 108.59}, "O 1s": {"r²SCAN": 538.2, "HSE06": 538.17, "PBEsol": 538.16}}, "standard_deviation_of_those_atoms'_levels_in_r²SCAN_eV": {"Si": 0.18, "O": 0.16}, "electronic_permittivity_in_the_slab's_middle_in_r²SCAN": 2.3, "change_of_the_vacuum_level_from_the_clean_face's_in_r²SCAN_eV": 0.51}, "lines": [{"line": "B 1s", "atom": "B1", "which_is": "B in BH3, bonded to 3 H, and to O of the surface", "atoms_like_it_with_itself": 1, "bond_lengths_ang": {"H": [1.2, 1.2, 1.23], "surface O": [1.65]}, "height_over_the_clean_face's_outermost_heavy_atom_ang": 1.2, "binding_energy_eV": {"r²SCAN": 194.61, "HSE06": 194.46, "PBEsol": 194.77}, "shifts": [{"from": "free BH3's B bonded to 3 H", "eV": {"r²SCAN": -3.23, "HSE06": -3.22, "PBEsol": -3.42}, "initial-state_part_in_r²SCAN_eV": -1.26, "final-state_part_in_r²SCAN_eV": -1.97}], "in_r²SCAN": {"bader_charge_without_and_with_the_hole_e": [1.88, 0.23], "species'_gain_of_bader_electrons_with_the_hole": 0.33, "correction_for_the_hole's_images_already_included_eV": 2.47}}, {"line": "O 1s", "atom": "O2", "which_is": "surface O bonded to H and Si, and to B of the species", "atoms_like_it_with_itself": 1, "bond_lengths_ang": {"H": [1.01], "Si": [1.64], "species B": [1.65]}, "hydrogen_bonds": ["donated to O, 1.51 Å from the H"], "height_over_the_clean_face's_outermost_heavy_atom_ang": -0.1, "binding_energy_eV": {"r²SCAN": 539.12, "HSE06": 539.13, "PBEsol": 539.14}, "shifts": [{"from": "the substrate's own line", "eV": {"r²SCAN": 0.92, "HSE06": 0.96, "PBEsol": 0.98}, "initial-state_part_in_r²SCAN_eV": 0.66, "final-state_part_in_r²SCAN_eV": 0.26}], "in_r²SCAN": {"bader_charge_without_and_with_the_hole_e": [-1.53, -0.9], "correction_for_the_hole's_images_already_included_eV": 2.34}}], "agreement_of_the_functionals": {"shifts_whose_sign_they_agree_on": 2, "shifts_whose_sign_they_disagree_on": 0, "their_mean_span": "0.13 eV, or 6% of the shifts' mean size"}, "clean_face's_top_atoms'_binding_energies_in_r²SCAN_eV": ["O bonded to H and Si, 0.0 Å deep: 537.80", "O bonded to H and Si, 0.4 Å deep: 538.92", "O bonded to 2 Si, 2.8 Å deep: 538.15"], "structure": {"about": "In Å, with z along the outward normal. The atoms with lines are numbered, and the rest of the species and the slab's nearest atoms follow.", "cell_ang": [[12.048, 0.0, 0.0], [-0.184, 12.041, 0.0], [0.0, 0.0, 23.0]], "atoms": ["B1 0.00 0.00 0.00", "O2 -0.99 0.36 -1.27", "H 1.11 0.35 -0.39", "H -0.41 0.67 0.90", "H -0.10 -1.19 0.15", "H -0.85 1.34 -1.49", "Si -1.10 -0.65 -2.56", "H 2.15 -1.11 -0.82", "H 0.70 2.53 -1.34", "O -0.17 2.67 -1.75", "O -1.40 0.32 -3.85", "O -2.30 -1.69 -2.37", "O 0.20 -1.60 -2.66", "O 2.60 -1.65 -1.49", "O 2.56 2.93 -1.47", "H 3.33 2.49 -1.11", "Si 1.80 -1.80 -2.87"]}, "run_times": ["the ground state of a slab in VASP, in PBEsol and then r²SCAN and then HSE06, with its answer to a field (105 atoms): 541 s on 16 vCPUs (Intel Xeon).", "a core hole of a slab in VASP, in PBEsol and then r²SCAN and then HSE06, 2 runs (105 atoms): 370 to 478 s each on 16 vCPUs (AMD EPYC, Intel Xeon)."]}